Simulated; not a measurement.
{"formula": "NbNi14Si", "space_group": "P4/mmm", "property": "electric field gradients and quadrupole couplings", "method": {"name": "r²SCAN", "program": "our DFT code", "known_error": "In our tests on 74 crystals, none a known magnet or with a U, 83 quadrupole couplings lay typically 10% from the measured ones, but small ones can be far off, and in four salts with nearly degenerate d orbitals Fe's Mössbauer splittings were mostly 1.6 to 3 times too large."}, "notes": ["The gradients are for atoms at rest. Vzz is the tensor's principal value of largest size. A coupling is the size of eQVzz/h, for the isotope's tabulated quadrupole moment Q (Stone, IAEA, INDC(NDS)-0833, 2021). A site's number counts its element's sites in the structure's order.", "The gradients are those of the magnetic state, whose order, uneven filling of the orbitals or slight distortion can give a site a gradient or an asymmetry that the structure's symmetry forbids. Where it makes a site's atoms differ, the largest is given. An NQR line leaves out the hyperfine field of that order, which would split it.", "The remaining notes are on the crystal's structure and ground state.", "r²SCAN can give a metal moments that are too large, or that the real one lacks, and can choose the wrong order."], "caution": "Some of these results are doubtful; see the notes after them.", "structure": {"cell": {"a": 4.99, "c": 7.009}, "sites": [["Nb", "1a", 0, 0, 0], ["Ni", "1b", 0, 0, 0.5], ["Ni", "1d", 0.5, 0.5, 0.5], ["Ni", "2e", 0, 0.5, 0.5], ["Ni", "2f", 0, 0.5, 0], ["Ni", "8r", 0.2553, 0.2553, 0.2541], ["Si", "1c", 0.5, 0.5, 0]], "relaxed_in": "r²SCAN", "starting_structure": "a calculated one from the Alexandria database"}, "values": {"sites": {"Nb": {"Vzz_1e21_V_per_m2": -3.04, "asymmetry": 0.0, "Vzz_axis": "along c", "isotope": "93Nb", "quadrupole_coupling_size_MHz": 23.5, "highest_NQR_line_MHz": 3.92}, "Ni1": {"Vzz_1e21_V_per_m2": 2.45, "asymmetry": 0.0, "isotope": "61Ni", "quadrupole_coupling_size_MHz": 9.59, "highest_NQR_line_MHz": 4.79}, "Ni2": {"Vzz_1e21_V_per_m2": -3.05, "asymmetry": 0.0, "isotope": "61Ni", "quadrupole_coupling_size_MHz": 11.9, "highest_NQR_line_MHz": 5.97}, "Ni3": {"Vzz_1e21_V_per_m2": -2.1, "asymmetry": 0.07, "isotope": "61Ni", "quadrupole_coupling_size_MHz": 8.21, "highest_NQR_line_MHz": 4.11}, "Ni4": {"Vzz_1e21_V_per_m2": 5.78, "asymmetry": 0.72, "isotope": "61Ni", "quadrupole_coupling_size_MHz": 22.6, "highest_NQR_line_MHz": 12.3}, "Ni5": {"Vzz_1e21_V_per_m2": 1.44, "asymmetry": 0.17, "isotope": "61Ni", "quadrupole_coupling_size_MHz": 5.63, "highest_NQR_line_MHz": 2.83}, "Si": {"Vzz_1e21_V_per_m2": -0.4, "asymmetry": 0.0}}}, "ground_state": {"method": "r²SCAN", "program": "our DFT code", "energy_above_hull_meV_per_atom": 57, "magnetic_order": "antiferromagnetic", "kind_of_order_is_decided_in_this_method": false}, "notes_on_the_results": {"notes": ["By Löwdin's projections, Nb's d orbitals hold 4.48 electrons, and dxy + dx²−y² − (dxz + dyz)/2 − dz² is −0.08, with z along the axis of Vzz. These counts move charge from anions to cations, so they compare only between sites with like neighbours, and to about 0.03 electron. A positive imbalance makes Vzz more positive, but uneven p orbitals, which aren't counted, often outweigh it.", "The gradient at Ni1, Ni2, Ni3, Ni4 and Ni5 is less sure than the known error says. In our repeats of gradients over 0.3 × 10²¹ V/m² that passed our other checks, our DFT code's and VASP's sizes differed by over a quarter at 17 of 48 sites of Ni and 12 of 44 of Ir, against 4% of all others.", "At Ni1, Ni2, Ni3, Ni4, Ni5 and Si, a coarser mesh of k-points may change the gradient by up to a quarter, or by 0.04 × 10²¹ V/m² where it is small.", "The remaining notes are on the crystal's structure and ground state.", "The magnetic order is undecided, since the lowest states are too close to rank with confidence."]}, "run_times": {"this_property": ["Our DFT code, r²SCAN single point with electric field gradients, 2 runs (32 atoms, spin-polarised): 97 s (144 k-points) and 3.4 min (288 k-points) on 16 vCPUs (Intel Xeon).", "Our DFT code, r²SCAN single point (32 atoms, 588 k-points, spin-polarised): 4.0 min on 16 vCPUs (Intel Xeon).", "Together these used 2.4 vCPU-hours."]}}